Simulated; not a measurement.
{"formula": "Ce3Pd3Bi4", "space_group": "Cc", "property": "a calculation that gave no result", "of": "the elastic constants, and the bulk, shear and Young's moduli, in a hybrid", "method": {"name": "small strains in a hybrid, starting from the crystal as relaxed in B3LYP", "program": "dft", "in_general": "The crystal is strained slightly along each independent direction, in the hybrid that relaxed it and its own magnetic order. Each cell's atoms are relaxed on a coarse k-mesh, and r²SCAN's change of stress on a fine one corrects for that, except in a magnetic or correlated insulator, or where a strain nearly closes r²SCAN's gap. The moduli are Hill's means at 0 K. The DFT code relaxes the crystal and each strained cell's atoms, and gives the stresses. Our own scripts combine them and fit the constants."}, "notes": ["Its times may leave out other runs that it had begun."], "structure": {"cell": {"a": 10.339, "b": 14.703, "c": 8.79, "beta": 124.28}, "sites": [["Ce", "4a", 0, 0.0651, 0], ["Ce", "4a", 0.0847, 0.3737, 0.888], ["Ce", "4a", 0.3865, 0.193, 0.7559], ["Pd", "4a", 0.0761, 0.122, 0.3888], ["Pd", "4a", 0.1284, 0.4373, 0.2522], ["Pd", "4a", 0.2657, 0.1835, 0.0122], ["Bi", "4a", 0.2391, 0.2497, 0.2995], ["Bi", "4a", 0.2441, 0.4169, 0.636], ["Bi", "4a", 0.3224, 0.0013, 0.4835], ["Bi", "4a", 0.4932, 0.3309, 0.1396]], "relaxed_in": "B3LYP", "starting_structure": "a calculated one from the Materials Project"}, "notes_on_the_results": {"notes": ["The electrons did not reach self-consistency."]}, "run_times": {"this_calculation": ["r²SCAN relaxation in a fixed cell for the elastic constants, with its SCF unconverged, 17 runs (20 atoms, 150 k-points, spin-polarised): 18 to 96 min each on 16 vCPUs, summing to 13 h.", "r²SCAN relaxation in a fixed cell for the elastic constants, 5 runs (20 atoms, 150 k-points, spin-polarised): from 20 min (5 steps) to 2.0 h (6 steps) on 16 vCPUs, summing to 4.1 h.", "r²SCAN relaxation in a fixed cell for the elastic constants, stopped by an error (20 atoms, 150 k-points, spin-polarised): 14 min on 16 vCPUs (AMD EPYC).", "Together these used 285 vCPU-hours."]}}